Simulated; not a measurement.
{"formula": "SiSeS", "space_group": "P2_1/c", "property": "point defect", "of": {"defect": "interstitial H"}, "method": {"name": "HSE06 supercell at one k-point, with the atoms held where r²SCAN+rVV10 left them after a search in PBEsol, and corrected for its size", "program": "VASP 6.6.1, with our DFT code for the band gap and the permittivities, and pydefect 0.10.1 for the correction", "known_error": "Hydrogen's levels were 0.09 eV from measured ones on average in eight semiconductors, though in wide gaps it came out deep where a shallow state is also seen."}, "notes": ["Charges from +1 to −1 were calculated, in a supercell of 48 atoms whose images lie 10.8 Å apart. There, at one mean-value k-point, away from Γ, VASP relaxed eleven defect structures with PBEsol, and then, with r²SCAN+rVV10, the best at each charge that the defect held. A relaxation stops, often at its first step in the second functional, once it is predicted to gain under 4 meV more in the first or 8 meV in the second, and that gain is counted. One that runs out of steps may have up to 50 meV left. The size correction (after Kumagai and Oba) uses a static permittivity of 4.3 to 7.4 by axis.", "Only its likeliest places were calculated, so a lower one may have been missed. Only the nearest neighbours are listed, so longer bonds may be left out.", "The remaining notes are on the crystal's structure and ground state.", "The gap in r²SCAN+rVV10 is typically 20 to 30% too narrow, by our tests."], "caution": "Some of these results are doubtful; see the notes after them.", "values": {"host_band_gap_eV": 3.69, "stable_charges": [1, -1], "transition_levels": [{"charges": "+1/-1", "above_valence_band_eV": 2.0, "below_conduction_band_eV": 1.69}]}, "structure": {"cell": {"a": 6.657, "b": 7.685, "c": 6.173, "beta": 108.12}, "sites": [["Si", "4e", 0.1267, 0.1316, 0.1242], ["Se", "4e", 0.2684, 0.129, 0.5122], ["S", "4e", 0.2099, 0.6148, 0.5143]], "relaxed_in": "r²SCAN+rVV10", "starting_structure": "a calculated one, made by putting other elements into a structure from the Materials Project or the Crystallography Open Database and relaxing it with the learned potential PET-OMat"}, "ground_state": {"method": "r²SCAN+rVV10", "program": "our DFT code", "energy_above_hull_meV_per_atom": 5, "magnetic_order": "none"}, "notes_on_the_results": {"notes": ["VASP then ran HSE06 on three of the defect's structures and on the perfect cell, with the atoms held. Those are the states that were stable in r²SCAN or might become so, and the hybrid hasn't tested any other charge. The valence-band top is the perfect cell's highest level, moved by r²SCAN's step from its k-point to the true top, and the gap of 3.7 eV is HSE06's by our DFT code.", "As the Fermi level rises through the gap, the defect's charge goes from +1 to −1. (+1/−1) lies 2.00 eV above the valence-band top and 1.69 eV below the conduction-band bottom. It takes more than one electron at once (negative U), and there the charge 0 lies 0.58 eV higher.", "Counting from the valence-band top, the study from r²SCAN+rVV10's energies, in the same gap, has (+1/−1) at 1.95 eV.", "At a charge of +1, it has 1 S at 1.40 Å. At a charge of −1, it has 1 Si at 1.49 Å.", "HSE06 often makes so wide a gap too narrow, by a few tenths of an eV or, in the widest, by over 2 eV, so levels may lie further from one edge or both than is given, and one just inside the true gap may be missed."]}, "run_times": {"this_property": ["Our DFT code, r²SCAN single point, 2 runs (12 atoms): 4 s (36 k-points) and 11 s (144 k-points) on 4 vCPUs (AMD EPYC).", "Our DFT code, r²SCAN single point with band energies (12 atoms, 36 k-points, bands at 99 k-points): 10 s on 16 vCPUs (Intel Xeon).", "Our DFT code, r²SCAN single point with band energies, 3 runs (12 atoms): from 9 s (36 k-points, bands at 15 k-points) to 19 s (72 k-points, bands at 4 k-points) on 4 vCPUs, summing to 43 s.", "Our DFT code, HSE06 single point with band energies (12 atoms, 20 k-points, bands at 3 k-points): 81 s on 16 vCPUs (AMD EPYC).", "Our DFT code, r²SCAN DFPT Γ-point phonons, permittivity and Born charges with their ground state (12 atoms, 36 k-points, further k-points of its own for the field's response): 29 s on 16 vCPUs (AMD EPYC).", "pydefect, finite-size charge corrections, 13 runs: 2 to 3 s each on 4 vCPUs, summing to 29 s.", "Its runs, timed or not, include those on the perfect crystal, and the semilocal search for the defect's structures."]}}